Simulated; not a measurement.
{"formula": "K6SrBr8", "space_group": "Fm-3m", "property": "refractive index and optical absorption", "method": {"name": "r²SCAN+rVV10 by independent particles, moved to HSE06's gap, without excitons, local fields, phonons or spin–orbit coupling", "program": "dft", "known_error": "In our tests on 54 crystals with direct gaps over 1.2 eV, it missed the refractive index measured below the gap by 3% on average, while Abbe numbers were about a quarter too high, and absorption near the edge was often only half the measured."}, "notes": ["The onsets rest on HSE06's gap, which is too narrow in such halides, and leave out excitons, which lower a real edge and so take back part of that error. In our tests on five, that gap lay from 1.5 eV under the measured edge of absorption to 0.3 above it.", "The remaining notes are on the crystal's structure and ground state.", "The gap of a halide in r²SCAN+rVV10 is typically 25 to 35% too narrow, by our tests."], "caution": "Some of these results are doubtful; see the notes after them.", "structure": {"cell": {"a": 13.072}, "sites": [["K", "24d", 0, 0.25, 0.25], ["Sr", "4a", 0, 0, 0], ["Br", "8c", 0.25, 0.25, 0.25], ["Br", "24e", 0.2326, 0, 0]], "relaxed_in": "r²SCAN+rVV10", "starting_structure": "a calculated one from the Alexandria database"}, "values": {"refractive_index_at_long_wavelengths": 1.61, "electronic_permittivity": 2.58, "refractive_index_at_589_nm": 1.63, "abbe_number": 38, "onset_of_direct_absorption_at_1_per_μm_eV": 5.79, "onset_above_band_gap_eV": 0.01, "onset_of_direct_absorption_at_10_per_μm_eV": 6.5, "direct_absorption_at_589_nm_per_μm": 0, "efficiency_of_an_ideal_solar_cell_0.5_μm_thick_by_direct_absorption_percent": 0.0}, "ground_state": {"method": "r²SCAN+rVV10", "program": "dft", "energy_above_hull_meV_per_atom": 17, "magnetic_order": "none"}, "notes_on_the_results": {"notes": ["Every transition is moved up by 0.62 eV, which makes the least direct gap 5.79 eV, as in HSE06. That is also its band gap.", "The transition across r²SCAN+rVV10's least direct gap, at Γ, is allowed: its Kane energy 2|p|²/m is 7.66 eV, as a mean over polarisations. That is summed over the 3 transitions within about 0.03 eV of the lowest.", "Up to 13 eV, the mean ε₂, smoothed by 0.1 eV, has peaks of 4.1 at 8.4 eV, 3.0 at 9.9 eV and 3.7 at 10.7 eV.", "Spin–orbit coupling, which is left out, narrows the least direct gap by 0.18 eV, and may move the onsets by as much."]}, "run_times": {"this_property": ["HSE06 single point with band energies (15 atoms, 2×2×2 k-mesh, bands at 1 k-point): 13 s on 16 vCPUs (AMD EPYC).", "r²SCAN+rVV10 single point with independent-particle optics (15 atoms, 3×3×3 k-mesh, 159 bands, k·p interpolation between the k-points): 42 s on 4 vCPUs (AMD EPYC).", "r²SCAN+rVV10 single point with independent-particle optics (15 atoms, 3×3×3 k-mesh, 1 k-point for the optics, 55 empty bands): 17 s on 4 vCPUs (AMD EPYC).", "Together these used 7.4 vCPU-minutes."]}}